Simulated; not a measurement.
{"material": "amorphous SiO₂/largely crystalline HfO₂ with an oxide layer of Pm, at 3.6×10¹⁴ cations/cm²", "family": "thinner and thicker dipole layers between amorphous silica and largely crystalline hafnia", "design": {"dopant": "Pm", "codopant": null, "share": 50, "cations": 4}, "added_cations_1e14_per_cm2": {"Pm": 3.63}, "method": "Learned potentials made this structure. NEP89 quenched the two films, and PET-MAD relaxed them, and then, with every mass set to 25 u, melted the middle of the stack at 5000 K, held it at 3200 K for 4.5 ps, cooled it to 1400 K in 9 ps and then to 100 K, and relaxed it. r²SCAN in our DFT code at 500 eV (PAW, Γ point, dipole correction) then relaxed it for up to 12 steps, towards 0.12 eV/Å. Atoms tagged 0 stayed where the potentials put them, and those tagged 2 moved as one body. The undoped stacks' and crystalline oxides' values were calculated beforehand in our DFT code, with the same PAW files. A threshold shift is the vacuum step of a blank, which is the same stack with a layer of HfO₂, less this stack's. The learned potential is poor for open 4f shells, so it melted La in place of Pm, and only the DFT relaxation tells the two apart. There Pm is trivalent, with its 4f electrons held in the core, so their levels are left out of the gap. The blank's layer has as many cations as this one. What HSE06 adds to the blank is taken from a blank with eight. No cell was tested for whether bonds still join the silica to the hafnia.", "check_against_measurements": "At this dose the method failed its check. With La, Al and Y, mean shifts from the blank were 0.165 V off, where predicting no shift gives 0.166, though the three came out in the measured order. From the stack with no layer, which wasn't the check's zero, they were 0.05 V off. The measured values were interpolated or scaled from other doses, and the other elements and quantities are unchecked at this one. No measured shift was compared for Pm.", "limits": "There is no silicon channel, gate metal or fixed charge, and the layer was put at the interface by hand. The potentials have no explicit long-range electrostatics. PET-MAD's energies favour large dipoles more than r²SCAN's do, so it probably exaggerates differences between layers. The slab's free faces can set its gap. The melt's height is fixed by an assumed volume for each oxide, which the added thickness mostly repeats.", "note": "This is one small glass. Its step scatters from glass to glass by 0.6 to 1.2 V, depending on the layer, so only the mean of many is a prediction. A state's shares are as our DFT code divides it among the atoms, and another division would give other shares.", "caution": "Some of these results are doubtful; see the notes after them.", "zero_of_the_shifts": "The blank only adds HfO₂ to HfO₂, which should shift nothing, yet its vacuum step lies 0.21 ± 0.05 V from that of the stack with no layer, for an unknown cause. So the zero of these shifts is unsure by about that much, and those from the blank were mostly more negative than the measured ones.", "threshold_shift_of_all_cells_V": {"mean": -0.421, "standard_error": 0.082, "cells": 128, "mean_from_the_stack_with_no_layer": -0.207}, "r2SCAN": {"vacuum_step_hafnia_less_silica_eV": -0.228, "slab_gap_eV": 3.908, "highest_filled_state_shares": {"O": 0.95, "Si": 0.0, "Hf": 0.04, "Pm": 0.0}, "lowest_empty_state_shares": {"O": 0.54, "Si": 0.13, "Hf": 0.03, "Pm": 0.3}, "threshold_shift_V": -0.945, "largest_force_left_eV_per_angstrom": 0.309, "dopants": {"Pm": {"effective_coordination_number": 4.67, "oxygen_bond_angstrom": 2.348, "share_of_its_oxygens_on_Si": 0.55, "share_of_its_oxygens_on_Hf": 0.7}}, "Si_O_Si_bridges": 39, "oxygens_on_one_Si": 18, "O_O_bonds": 0}, "structure_from_the_learned_potentials": {"cell_angstrom": [10.5, 10.5, 28.0], "elements": "O Si O Si O O O Si O O Si Si O O Si Si O Si O Si O O O O O O Si O O Si Si O Si O O O O O O O O O Si O Si Si Si Si O O O O O O O O Si Si O O O O Si Si O O Si O O O O Si O O Hf O Hf O O O O O O O Hf Hf O Hf O O O O O O O O O O O Hf O Hf O O O Hf Hf O Hf O Hf O O O O Hf O O O O O Hf Hf Hf O Hf O Hf O O O O O Hf Hf O Hf Hf Hf O Hf O Hf O O O Pm O O O Pm Pm Pm O", "tags": "1001101011100111000101100011100111001000000110010111100010001011001111101211211111111112221221112222222121112221222121212221111122212112222111221111111111", "positions_angstrom": [[5.724, 0.928, 12.317], [8.084, 5.656, 6.586], [2.458, 1.23, 7.783], [1.854, 1.432, 11.648], [3.947, 6.162, 9.992], [4.621, 7.228, 5.491], [2.081, 3.328, 9.796], [8.967, 0.831, 7.171], [1.069, 2.88, 14.816], [6.472, 8.348, 10.698], [3.775, 3.816, 16.658], [7.81, 8.662, 6.788], [7.625, 8.585, 8.421], [8.335, 6.422, 10.656], [2.823, 6.316, 11.194], [6.836, 9.441, 9.572], [8.011, 5.58, 8.215], [2.859, 3.557, 5.753], [8.404, 7.239, 6.259], [8.239, 5.176, 15.903], [5.014, 1.647, 7.229], [8.087, 3.745, 16.688], [0.732, 2.682, 11.798], [6.356, 9.006, 6.156], [0.539, 3.223, 7.951], [4.599, 8.04, 7.955], [4.981, 2.108, 11.317], [9.907, 4.382, 10.228], [6.363, 6.406, 12.45], [5.016, 5.669, 5.905], [3.93, 6.607, 8.381], [7.618, 0.173, 10.279], [1.22, 7.421, 9.154], [1.817, 5.054, 11.509], [9.648, 1.973, 6.222], [4.716, 5.544, 7.483], [1.217, 0.666, 10.37], [10.43, 6.488, 8.939], [6.643, 5.344, 5.821], [5.637, 10.237, 8.744], [2.336, 6.854, 8.139], [2.965, 3.714, 7.365], [6.07, 1.26, 8.376], [5.398, 3.466, 12.037], [7.332, 7.298, 11.61], [10.417, 3.417, 6.432], [4.815, 8.59, 6.425], [9.6, 9.238, 12.404], [9.85, 0.458, 8.465], [9.809, 9.482, 10.813], [10.379, 8.328, 17.17], [2.875, 2.421, 16.845], [1.759, 7.407, 10.675], [3.967, 4.629, 5.158], [7.546, 1.38, 7.729], [0.984, 8.976, 9.03], [5.734, 1.0, 14.029], [3.644, 0.997, 6.64], [3.87, 9.921, 6.21], [9.304, 4.615, 6.202], [3.41, 1.755, 11.271], [1.226, 3.705, 5.45], [9.12, 5.703, 9.471], [0.915, 3.939, 10.774], [8.76, 9.914, 6.383], [3.258, 1.998, 5.394], [0.169, 10.186, 9.638], [6.098, 10.155, 14.881], [5.74, 2.089, 9.818], [9.583, 5.072, 14.989], [8.36, 8.15, 12.621], [2.073, 2.758, 8.317], [8.529, 7.96, 19.187], [3.208, 9.045, 21.02], [10.114, 3.5, 18.516], [1.344, 0.035, 18.579], [1.455, 7.931, 21.305], [6.239, 5.103, 18.383], [6.408, 8.158, 16.922], [3.928, 8.557, 14.671], [9.042, 5.123, 19.019], [9.958, 1.981, 17.181], [1.738, 9.983, 15.503], [3.318, 7.815, 17.135], [2.292, 1.354, 14.922], [2.997, 1.416, 18.656], [8.465, 6.465, 16.956], [10.206, 0.018, 22.408], [8.455, 4.116, 22.834], [4.954, 4.115, 22.842], [9.045, 0.114, 13.064], [8.457, 1.31, 22.783], [1.458, 9.37, 22.832], [5.007, 7.58, 19.2], [7.054, 1.354, 17.322], [1.411, 2.713, 19.206], [10.205, 9.046, 21.019], [8.454, 9.368, 22.834], [4.955, 6.558, 22.784], [3.207, 5.265, 22.41], [10.203, 1.268, 20.823], [3.208, 0.015, 22.411], [1.453, 6.56, 22.777], [6.981, 5.644, 15.043], [1.452, 1.311, 22.78], [1.716, 9.086, 17.297], [10.068, 6.708, 18.511], [8.868, 10.323, 16.195], [6.706, 0.016, 22.41], [3.208, 3.796, 21.019], [8.454, 2.68, 21.308], [4.791, 2.429, 19.122], [6.702, 3.797, 21.021], [3.207, 1.269, 20.828], [4.956, 9.366, 22.837], [8.299, 1.706, 15.937], [6.7, 6.519, 20.828], [3.759, 10.403, 17.479], [6.703, 9.047, 21.018], [1.48, 6.687, 14.941], [10.205, 6.518, 20.824], [8.454, 7.931, 21.308], [6.704, 5.265, 22.412], [1.026, 4.798, 15.45], [3.416, 4.811, 17.903], [6.492, 3.13, 18.227], [5.32, 3.438, 16.531], [2.194, 8.077, 13.878], [1.458, 4.118, 22.834], [3.207, 6.519, 20.827], [4.959, 1.309, 22.786], [3.205, 4.544, 15.314], [8.457, 6.557, 22.778], [4.835, 9.19, 16.268], [3.345, 6.571, 18.702], [10.207, 3.794, 21.019], [4.956, 7.929, 21.309], [1.457, 2.68, 21.307], [10.207, 5.266, 22.407], [1.508, 7.481, 19.069], [6.841, 6.886, 18.561], [4.263, 1.522, 14.463], [4.955, 2.678, 21.311], [6.704, 1.271, 20.826], [0.388, 8.647, 13.142], [3.316, 6.802, 12.642], [8.333, 8.382, 15.394], [8.422, 2.551, 19.227], [0.565, 5.054, 17.394], [1.888, 0.682, 13.051], [5.206, 5.056, 13.748], [8.08, 1.647, 11.804], [9.37, 0.148, 18.618], [7.083, 1.966, 14.212]]}, "structure_after_r2SCAN": {"cell_angstrom": [10.5, 10.5, 28.0], "elements": "O Si O Si O O O Si O O Si Si O O Si Si O Si O Si O O O O O O Si O O Si Si O Si O O O O O O O O O Si O Si Si Si Si O O O O O O O O Si Si O O O O Si Si O O Si O O O O Si O O Hf O Hf O O O O O O O Hf Hf O Hf O O O O O O O O O O O Hf O Hf O O O Hf Hf O Hf O Hf O O O O Hf O O O O O Hf Hf Hf O Hf O Hf O O O O O Hf Hf O Hf Hf Hf O Hf O Hf O O O Pm O O O Pm Pm Pm O", "tags": "1001101011100111000101100011100111001000000110010111100010001011001111101211211111111112221221112222222121112221222121212221111122212112222111221111111111", "positions_angstrom": [[5.786, 0.87, 12.062], [8.084, 5.656, 6.586], [2.458, 1.23, 7.783], [1.93, 1.408, 11.502], [3.933, 6.045, 9.938], [4.621, 7.228, 5.491], [2.08, 3.425, 9.76], [8.967, 0.831, 7.171], [1.382, 2.666, 14.446], [6.421, 8.358, 10.663], [4.116, 3.368, 16.271], [7.81, 8.662, 6.788], [7.625, 8.585, 8.421], [8.348, 6.498, 10.662], [2.832, 6.178, 11.15], [6.844, 9.459, 9.568], [8.011, 5.58, 8.215], [2.859, 3.557, 5.753], [8.404, 7.239, 6.259], [8.701, 4.613, 15.434], [5.014, 1.647, 7.229], [8.762, 3.148, 16.148], [0.704, 2.57, 11.673], [6.356, 9.006, 6.156], [0.539, 3.223, 7.951], [4.599, 8.04, 7.955], [5.054, 2.135, 11.233], [9.846, 4.367, 10.206], [6.463, 6.565, 12.569], [5.016, 5.669, 5.905], [3.93, 6.607, 8.381], [7.681, 0.146, 10.254], [1.227, 7.42, 9.166], [1.701, 5.027, 11.528], [9.648, 1.973, 6.222], [4.716, 5.544, 7.483], [1.436, 0.76, 10.098], [10.43, 6.488, 8.939], [6.643, 5.344, 5.821], [5.637, 10.237, 8.744], [2.336, 6.854, 8.139], [2.965, 3.714, 7.365], [6.07, 1.26, 8.376], [5.607, 3.438, 11.961], [7.35, 7.412, 11.611], [10.417, 3.417, 6.432], [4.815, 8.59, 6.425], [9.682, 9.384, 12.473], [9.85, 0.458, 8.465], [10.011, 9.794, 10.944], [10.725, 7.859, 16.824], [3.193, 1.988, 16.444], [1.824, 7.375, 10.684], [3.967, 4.629, 5.158], [7.546, 1.38, 7.729], [0.984, 8.976, 9.03], [5.826, 0.866, 13.774], [3.644, 0.997, 6.64], [3.87, 9.921, 6.21], [9.304, 4.615, 6.202], [3.459, 1.921, 11.242], [1.226, 3.705, 5.45], [9.101, 5.728, 9.482], [0.853, 3.902, 10.739], [8.76, 9.914, 6.383], [3.258, 1.998, 5.394], [0.267, 10.269, 9.602], [6.242, 10.002, 14.517], [5.77, 2.15, 9.733], [9.99, 4.903, 14.45], [8.37, 8.371, 12.52], [2.073, 2.758, 8.317], [8.887, 7.375, 18.704], [3.578, 8.469, 20.531], [10.442, 2.867, 17.852], [1.732, -0.561, 18.15], [1.826, 7.354, 20.816], [6.717, 4.552, 17.837], [6.797, 7.555, 16.333], [4.128, 8.388, 14.316], [9.515, 4.477, 18.539], [10.363, 1.205, 16.585], [1.929, 9.585, 15.144], [3.774, 7.301, 16.693], [2.427, 1.037, 14.671], [3.351, 0.882, 18.216], [8.882, 5.864, 16.544], [10.576, -0.558, 21.919], [8.825, 3.539, 22.345], [5.324, 3.538, 22.352], [9.25, 0.285, 13.202], [8.828, 0.733, 22.294], [1.828, 8.793, 22.343], [5.401, 7.054, 18.721], [7.318, 0.886, 16.728], [1.722, 2.122, 18.689], [10.575, 8.469, 20.53], [8.825, 8.791, 22.345], [5.325, 5.982, 22.295], [3.577, 4.689, 21.921], [10.573, 0.692, 20.334], [3.578, -0.562, 21.922], [1.823, 5.983, 22.288], [7.388, 4.982, 14.634], [1.822, 0.734, 22.292], [2.13, 8.507, 16.858], [10.451, 6.114, 18.112], [8.996, 9.604, 15.886], [7.076, -0.56, 21.921], [3.578, 3.219, 20.53], [8.824, 2.103, 20.819], [5.167, 1.875, 18.64], [7.072, 3.22, 20.532], [3.578, 0.692, 20.339], [5.326, 8.79, 22.348], [8.658, 0.972, 15.365], [7.07, 5.943, 20.339], [4.1, 9.899, 17.028], [7.073, 8.471, 20.529], [1.75, 6.656, 14.795], [10.576, 5.941, 20.335], [8.824, 7.354, 20.819], [7.074, 4.688, 21.923], [1.422, 4.609, 14.969], [3.813, 4.265, 17.584], [6.858, 2.545, 17.734], [5.646, 2.984, 16.067], [2.338, 8.038, 13.623], [1.829, 3.541, 22.345], [3.577, 5.942, 20.338], [5.329, 0.733, 22.297], [3.555, 4.265, 15.004], [8.827, 5.98, 22.289], [5.277, 8.78, 15.83], [3.737, 6.064, 18.248], [10.577, 3.217, 20.53], [5.326, 7.352, 20.82], [1.828, 2.103, 20.818], [10.577, 4.689, 21.918], [1.9, 6.941, 18.586], [7.2, 6.366, 18.019], [4.32, 1.32, 14.118], [5.325, 2.102, 20.822], [7.074, 0.694, 20.337], [0.275, 8.482, 13.238], [3.45, 6.562, 12.556], [9.045, 7.628, 15.067], [8.827, 1.934, 18.682], [0.978, 4.569, 16.873], [1.951, 0.417, 12.749], [5.448, 4.945, 13.633], [8.079, 1.661, 11.766], [9.88, -0.49, 18.099], [7.197, 1.793, 13.896]]}, "notes_on_the_results": {"known_limit": "Where our DFT code holds a lanthanide's 4f shell in the core, it uses pslibrary's PAW files with an added f projector. That projector was set by agreement with VASP, so a repeat in VASP isn't wholly independent. "}, "run_times": ["melt and quench of 2 cells with the learned potential PET-MAD, 64 runs (154 atoms): 2,827 to 5,290 s each on 4 vCPUs (AMD EPYC).", "r²SCAN relaxation in our DFT code, 128 runs (154 atoms): 116 to 854 s each on 16 vCPUs (AMD EPYC, Intel Xeon).", "HSE06 single point in our DFT code, 4 runs (154 atoms): 492 to 603 s each on 16 vCPUs (AMD EPYC)."]}